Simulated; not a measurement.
{"formula": "Tm2MgSe4", "space_group": "Fd-3m", "property": "large polarons", "method": {"name": "r²SCAN+rVV10, by Fröhlich's model and Feynman's solution of it, from the band masses, the Born charges and the vibrations at Γ, with the response to a field in r²SCAN", "program": "our DFT code", "known_error": "In our tests on six simple semiconductors and halides, the electrons' coupling lay within 20% of the value that follows from measurements in five (listed by Devreese, arXiv:cond-mat/0004497) and was half of it in CuCl (whose measured phonon we took from memory), and holes, edges of d or f bands and compounds of Pb, Bi or Po weren't tested; none of those tests used our PAW files with 4f in the core."}, "notes": ["Spin–orbit coupling is left out. Where an edge is made of the levels of Se, other than s levels, it can change that carrier's mass severalfold, and the other values change with the mass.", "With 4f held in the core, the band edges are those of the other electrons, and the real crystal may have a 4f level between them.", "Masses are in electron masses, at the polar phonons' energy from each band edge, and α is the Fröhlich coupling. The model leaves out short-range forces, which can trap a carrier whatever its α.", "The remaining notes are on the crystal's structure and ground state.", "Tm is calculated as trivalent, with its 4f electrons held in the core, so their moment and levels are left out. Its PAW file is pslibrary's, regenerated with an added f projector that was set by agreement with VASP.", "Tm's empty 4f level may really lie below the conduction band, and narrow the gap.", "The gap in r²SCAN+rVV10 is typically 20 to 30% too narrow, by our tests."], "caution": "The crystal's structure or ground state is in some doubt; see the notes after the results.", "structure": {"origin_choice": 2, "cell": {"a": 11.449}, "sites": [["Tm", "16c", 0, 0, 0], ["Mg", "8b", 0.375, 0.375, 0.375], ["Se", "32e", 0.2449, 0.2449, 0.2449]], "relaxed_in": "r²SCAN+rVV10", "starting_structure": "a calculated one from the Materials Project"}, "values": {"electron_frohlich_coupling": 1.3, "electron_polaron_binding_meV": 37, "electron_polaron_mass_m_e": 0.47, "hole_frohlich_coupling": 1.92, "hole_polaron_binding_meV": 56, "hole_polaron_mass_m_e": 1.4, "mean_longitudinal_polar_phonon_meV": 28}, "ground_state": {"method": "r²SCAN+rVV10", "program": "our DFT code", "energy_above_hull_meV_per_atom": 1, "magnetic_order_without_4f_moments": "none"}, "notes_on_the_results": {"notes": ["ε∞ is 5.62 and ε₀ is 12.1, and 1/ε∞ − 1/ε₀, as a mean over directions, is 0.0956. The longitudinal polar modes that screen most lie between 21 and 36 meV.", "Electrons, at Γ: the conductivity mass is 0.37, and α uses ⟨√m⟩² = 0.37. Summed over the polar modes, α is 1.30, and with a mean phonon of 28 meV the length √(ħ/2mω) is 19.0 Å. The polaron is bound by 37.2 meV, and its mass is 0.47.", "Holes, at Γ: the conductivity mass is 0.96, and α uses ⟨√m⟩² = 0.82, over 3 bands. Summed over the polar modes, α is 1.92, and with a mean phonon of 28 meV the length √(ħ/2mω) is 12.8 Å. The polaron is bound by 55.6 meV, and its mass is 1.4. The bands' mixing, which is left out, would make the polaron heavier. By direction and band, the masses run from about 0.20 to 2.2 or more, so one mass stands for them only roughly.", "The remaining notes are on the crystal's structure and ground state.", "Learned potentials relaxed some other structures of this formula and put them higher, and DFT didn't calculate them, so one may still be lower."]}, "run_times": {"this_property": ["Our DFT code, r²SCAN+rVV10 finite-difference Γ-point phonons with their ground state (14 atoms, 4×4×4 k-mesh): 68 s on 16 vCPUs (AMD EPYC).", "Our DFT code, r²SCAN DFPT permittivity and Born charges with their ground state (14 atoms, 4×4×4 k-mesh, 6×6×6 k-mesh for the field's response in a reduced basis): 3.2 min on 16 vCPUs (AMD EPYC).", "Our DFT code, r²SCAN+rVV10 single point with band energies (14 atoms, 3×3×3 k-mesh, bands at 49 k-points): 13 s on 16 vCPUs (AMD EPYC).", "Together these used 73 vCPU-minutes."]}}